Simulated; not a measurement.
{"formula": "SmCH", "space_group": "C2/m", "property": "plasma frequency and Fermi velocity", "method": {"name": "r²SCAN", "program": "Our DFT code and BoltzTraP2 26.3.1", "known_error": "In our tests on 28 metals, its plasma frequencies missed the measured ones by 13% in the median and were mostly too high, most of all in the magnets Fe and FeSn, at 1.7 and 2.6 times the measured."}, "notes": ["BoltzTraP2 interpolated the bands from 1713 irreducible k-points. The sums over the Fermi surface are at 300 K, without spin–orbit coupling. The plasma frequency is Drude's, unscreened. All electrons are taken to have one mean free path λ, which isn't calculated. Correlations that make electrons heavier are left out.", "The remaining notes are on the crystal's structure and ground state.", "Sm is calculated as trivalent, with its 4f electrons held in the core, so their moment and levels are left out. Its PAW file is pslibrary's, regenerated with an added f projector that was set by agreement with VASP."], "values": {"plasma_frequency_eV": 3.21, "rms_fermi_velocity_1e5_m_per_s": 5.19, "resistivity_times_mean_free_path_1e-16_ohm_m2": 26.9, "lowest_plasma_frequency_eV": 2.49, "highest_plasma_frequency_eV": 4.09, "resistivity_times_mean_free_path_along_best_axis_1e-16_ohm_m2": 17.9, "resistivity_times_mean_free_path_along_worst_axis_1e-16_ohm_m2": 39.2}, "structure": {"cell": {"a": 7.001, "b": 3.813, "c": 6.383, "beta": 95.9}, "sites": [["Sm", "4i", 0.15, 0, 0.2491], ["C", "4i", 0.4295, 0, 0.0591], ["H", "4i", 0.1874, 0, 0.6103]], "relaxed_in": "r²SCAN", "starting_structure": "a calculated one from the Alexandria database"}, "ground_state": {"method": "r²SCAN", "program": "our DFT code", "energy_above_hull_meV_per_atom": 0, "magnetic_order_without_4f_moments": "none"}, "notes_on_the_results": {"notes": ["The plasma frequency is 4.09 eV normal to the bc plane, 2.83 along b and 2.49 along c, with a root mean square of 3.21. On their own k-mesh, these sums have 0.21 states per eV and atom at the Fermi level.", "The resistivity times λ is 17.9 × 10⁻¹⁶ Ω m² at 4° from the normal to the bc plane, 33.1 along b and 39.2 at 4° from c, with a harmonic mean of 26.9."]}, "run_times": {"this_property": ["Our DFT code, r²SCAN single point with band energies, 5 runs (6 atoms, 576 k-points): from 5 s (bands at 320 k-points) to 15 s (bands at 1,713 k-points) on 16 vCPUs (Intel Xeon), summing to 42 s.", "BoltzTraP2, band interpolation and Boltzmann transport, 3 runs (6 atoms, 3 bands): from 6 s (267 irreducible k-points) to 14 s (1,713 irreducible k-points) on 4 vCPUs (Intel Xeon), summing to 28 s.", "Together these used 13 vCPU-minutes."]}}